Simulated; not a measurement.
{"material": "amorphous SiO₂/largely crystalline HfO₂ with an oxide layer of 50% In and 50% Zr", "family": "dipole layers between amorphous silica and largely crystalline hafnia", "design": {"dopant": "Zr", "codopant": "In", "share": 50}, "added_cations_1e14_per_cm2": {"In": 3.63, "Zr": 3.63}, "method": "Learned potentials made this structure. NEP89 quenched the two films, and PET-MAD relaxed them, and then, with every mass set to 25 u, melted the middle of the stack at 5000 K, held it at 3200 K for 4.5 ps, cooled it to 1400 K in 9 ps and then to 100 K, and relaxed it. r²SCAN at 500 eV (PAW, Γ point, dipole correction) then relaxed it for up to 12 steps, towards 0.12 eV/Å. Atoms tagged 0 stayed where the potentials put them, and those tagged 2 moved as one body. The undoped stacks' and crystalline oxides' values were calculated beforehand in the DFT code, with the same PAW files. A threshold shift is the vacuum step of a blank, which is the same stack with a layer of HfO₂, less this stack's.", "check_against_measurements": "This method missed its check: for six elements, differences between mean shifts were 0.32 V off, where 0.25 was allowed and predicting no change gives 0.44. That supports a large change's direction, and not its size. The other quantities are unchecked. No measured shift was compared for In. No measured shift was compared for Zr.", "limits": "There is no silicon channel, gate metal or fixed charge, and the layer was put at the interface by hand. The potentials have no explicit long-range electrostatics. PET-MAD's energies favour large dipoles more than r²SCAN's do, so it probably exaggerates differences between layers. The slab's free faces can set its gap. The melt's height is fixed by an assumed volume for each oxide, which the added thickness mostly repeats.", "note": "This is one small glass. Its step scatters from glass to glass by 0.6 to 1.2 V, depending on the layer, so only the mean of many is a prediction. A state's shares are as the DFT code divides it among the atoms, and another division would give other shares.", "zero_of_the_shifts": "The blank only adds HfO₂ to HfO₂, which should shift nothing, yet its vacuum step lies 0.26 ± 0.05 V from that of the stack with no layer, for an unknown cause. So the zero of these shifts is unsure by about that much, and those from the blank were mostly more negative than the measured ones. This layer's mean shift is negative from the blank and positive from the stack with no layer, so the calculation doesn't show which way it moves a threshold.", "threshold_shift_of_all_cells_V": {"mean": -0.121, "standard_error": 0.066, "cells": 128, "mean_from_the_stack_with_no_layer": 0.144}, "r2SCAN": {"vacuum_step_hafnia_less_silica_eV": -1.551, "slab_gap_eV": 3.543, "highest_filled_state_shares": {"O": 0.93, "Si": 0.02, "Hf": 0.01, "In": 0.01, "Zr": 0.03}, "lowest_empty_state_shares": {"O": 0.49, "Si": 0.05, "Hf": 0.05, "In": 0.39, "Zr": 0.02}, "threshold_shift_V": 0.134, "largest_force_left_eV_per_angstrom": 0.291, "dopants": {"In": {"effective_coordination_number": 4.51, "oxygen_bond_angstrom": 2.088, "share_of_its_oxygens_on_Si": 0.47, "share_of_its_oxygens_on_Hf": 0.58}, "Zr": {"effective_coordination_number": 4.53, "oxygen_bond_angstrom": 2.036, "share_of_its_oxygens_on_Si": 0.79, "share_of_its_oxygens_on_Hf": 0.32}}, "Si_O_Si_bridges": 34, "oxygens_on_one_Si": 29, "O_O_bonds": 0}, "structure_from_the_learned_potentials": {"cell_angstrom": [10.5, 10.5, 29.0], "elements": "O O O O O O Si O O O O O Si Si O O Si O O Si O O Si Si O O O Si O Si Si O O O O O Si O O O Si O O Si Si Si O Si Si Si Si Si O O Si Si O O O O O Si O O Si O O O O O O O Hf O Hf Hf O Hf Hf Hf O Hf O O O O O O O Hf Hf O Hf Hf O O O O Hf O O O Hf O O O O Hf O O O O O Hf O O O Hf Hf Hf O Hf O O O Hf Hf O O O O O O O O O O Hf Hf O O O Hf O O In O O O O Zr O O O In O Zr O Zr In O O Zr O O In", "tags": "1101110100001111010000111111010101100110101000101111100111111001100000012111212122221221212121112122112121121112211121111222212211221222212111221111111111111111111111", "positions_angstrom": [[4.448, 5.166, 13.692], [4.987, 9.36, 12.44], [5.738, 10.232, 6.215], [2.474, 5.41, 11.972], [3.632, 9.681, 14.645], [4.335, 1.066, 10.683], [6.43, 6.566, 7.444], [10.351, 5.024, 11.766], [1.25, 0.537, 7.329], [0.655, 1.933, 5.208], [3.642, 8.702, 6.654], [6.142, 5.999, 8.965], [2.689, 3.388, 17.651], [5.248, 7.092, 9.903], [10.051, 1.368, 9.032], [6.177, 8.337, 10.186], [0.728, 7.141, 7.845], [2.266, 1.892, 9.334], [9.621, 7.134, 5.298], [8.644, 1.46, 8.183], [10.139, 5.967, 7.602], [3.02, 0.403, 5.536], [1.007, 5.896, 12.493], [6.895, 1.734, 16.29], [2.362, 9.875, 12.338], [7.03, 3.029, 15.368], [4.516, 1.598, 13.369], [8.86, 5.684, 11.612], [0.461, 9.756, 5.103], [8.094, 7.335, 14.157], [0.999, 1.764, 8.365], [4.883, 6.234, 11.225], [2.16, 6.698, 7.192], [0.847, 7.423, 9.431], [4.774, 2.91, 8.863], [4.944, 6.432, 6.729], [1.363, 0.512, 5.712], [7.673, 2.48, 9.002], [2.475, 6.75, 15.897], [7.773, 0.113, 7.957], [3.895, 1.6, 9.206], [8.379, 9.39, 5.786], [3.19, 0.268, 17.076], [7.14, 9.61, 6.843], [4.124, 10.233, 6.593], [3.674, 7.267, 7.364], [3.461, 3.112, 16.267], [10.28, 2.947, 6.193], [10.422, 7.904, 10.693], [5.251, 1.673, 11.91], [0.891, 2.357, 14.125], [3.858, 6.086, 12.471], [0.735, 7.444, 12.042], [0.056, 8.493, 7.249], [9.87, 8.713, 5.796], [3.533, 9.13, 13.077], [1.018, 5.792, 14.116], [9.015, 7.063, 10.725], [2.273, 3.218, 14.174], [10.06, 9.462, 10.735], [10.196, 2.948, 15.116], [9.252, 5.818, 6.246], [8.962, 2.128, 6.731], [5.604, 3.204, 11.523], [10.222, 3.978, 16.356], [9.746, 4.379, 5.602], [3.961, 7.389, 8.959], [6.796, 8.162, 7.507], [7.65, 5.815, 6.651], [4.055, 0.388, 8.086], [0.745, 3.134, 7.508], [0.474, 2.092, 12.617], [5.18, 6.678, 22.367], [6.877, 1.963, 17.991], [2.962, 4.94, 15.186], [8.58, 5.538, 18.323], [5.18, 2.794, 23.84], [7.071, 8.22, 19.737], [3.43, 4.09, 23.47], [1.721, 0.548, 18.516], [1.68, 2.795, 23.843], [6.931, 9.342, 23.468], [10.43, 0.312, 22.082], [6.93, 2.841, 21.886], [4.03, 7.69, 17.956], [5.182, 8.047, 23.838], [5.18, 10.487, 23.892], [3.557, 2.436, 18.773], [3.428, 2.84, 21.885], [0.4, 6.796, 15.937], [3.43, 9.341, 23.468], [6.431, 9.874, 18.767], [6.928, 4.091, 23.47], [10.463, 3.04, 19.716], [5.497, 1.712, 20.215], [1.452, 9.086, 18.988], [3.43, 0.313, 22.078], [8.672, 1.747, 20.115], [8.678, 6.677, 22.368], [10.434, 8.091, 21.882], [10.259, 6.837, 17.997], [6.834, 4.53, 18.057], [10.43, 9.338, 23.469], [5.393, 1.072, 16.252], [3.431, 5.563, 22.081], [0.962, 8.787, 16.098], [1.231, 4.644, 16.483], [1.68, 6.677, 22.366], [1.304, 2.586, 17.908], [7.007, 6.994, 18.168], [8.11, 0.617, 16.24], [8.68, 8.046, 23.839], [8.68, 10.488, 23.897], [6.935, 3.194, 19.734], [5.28, 4.581, 19.977], [10.404, 0.399, 17.648], [10.431, 2.838, 21.888], [4.977, 0.766, 18.45], [10.477, 7.908, 19.696], [3.382, 3.958, 20.198], [1.319, 1.461, 20.251], [5.181, 1.428, 22.368], [3.431, 8.09, 21.883], [1.68, 5.236, 23.893], [5.18, 5.237, 23.895], [5.21, 5.862, 18.193], [1.68, 1.427, 22.37], [8.681, 2.796, 23.843], [8.702, 4.292, 19.957], [3.217, 4.822, 18.296], [8.676, 5.236, 23.896], [6.929, 5.563, 22.08], [1.757, 6.972, 20.302], [6.934, 8.091, 21.882], [1.68, 8.045, 23.837], [6.932, 0.315, 22.08], [1.681, 10.486, 23.895], [3.299, 8.243, 19.75], [10.429, 4.091, 23.472], [6.893, 6.767, 15.059], [5.163, 7.229, 20.176], [8.672, 6.826, 20.181], [8.682, 1.428, 22.371], [10.428, 5.563, 22.082], [3.667, 10.176, 19.514], [6.304, 4.869, 14.986], [8.904, 9.228, 19.548], [6.686, 0.892, 11.869], [9.323, 7.908, 15.111], [3.435, 7.497, 13.142], [6.428, 3.737, 9.83], [7.648, 8.564, 13.229], [9.777, 10.331, 13.734], [4.766, 5.362, 16.298], [3.074, 8.667, 16.358], [9.585, 3.607, 17.818], [10.031, 10.138, 15.547], [7.8, 4.751, 10.906], [6.763, 9.437, 11.751], [8.458, 0.427, 18.46], [8.47, 6.08, 13.161], [1.392, 0.994, 14.974], [3.518, 1.318, 15.047], [1.438, 4.25, 20.191], [9.295, 5.331, 16.156], [0.494, 0.136, 12.102]]}, "structure_after_r2SCAN": {"cell_angstrom": [10.5, 10.5, 29.0], "elements": "O O O O O O Si O O O O O Si Si O O Si O O Si O O Si Si O O O Si O Si Si O O O O O Si O O O Si O O Si Si Si O Si Si Si Si Si O O Si Si O O O O O Si O O Si O O O O O O O Hf O Hf Hf O Hf Hf Hf O Hf O O O O O O O Hf Hf O Hf Hf O O O O Hf O O O Hf O O O O Hf O O O O O Hf O O O Hf Hf Hf O Hf O O O Hf Hf O O O O O O O O O O Hf Hf O O O Hf O O In O O O O Zr O O O In O Zr O Zr In O O Zr O O In", "tags": "1101110100001111010000111111010101100110101000101111100111111001100000012111212122221221212121112122112121121112211121111222212211221222212111221111111111111111111111", "positions_angstrom": [[4.404, 5.0, 13.608], [4.927, 9.24, 12.349], [5.738, 10.232, 6.215], [2.434, 5.272, 11.903], [3.579, 9.469, 14.564], [4.304, 1.0, 10.673], [6.43, 6.566, 7.444], [10.32, 4.834, 11.741], [1.25, 0.537, 7.329], [0.655, 1.933, 5.208], [3.642, 8.702, 6.654], [6.142, 5.999, 8.965], [2.366, 3.217, 17.442], [5.243, 7.063, 9.9], [10.049, 1.353, 9.027], [6.201, 8.28, 10.196], [0.728, 7.141, 7.845], [2.251, 1.877, 9.348], [9.621, 7.134, 5.298], [8.644, 1.46, 8.183], [10.139, 5.967, 7.602], [3.02, 0.403, 5.536], [0.967, 5.724, 12.459], [6.813, 1.471, 16.248], [2.295, 9.698, 12.256], [6.981, 2.763, 15.328], [4.453, 1.463, 13.352], [8.847, 5.528, 11.6], [0.461, 9.756, 5.103], [8.008, 7.143, 14.163], [0.999, 1.764, 8.365], [4.857, 6.135, 11.169], [2.16, 6.698, 7.192], [0.854, 7.38, 9.435], [4.727, 2.893, 8.885], [4.944, 6.432, 6.729], [1.363, 0.512, 5.712], [7.653, 2.468, 8.996], [2.375, 6.451, 15.918], [7.773, 0.113, 7.957], [3.868, 1.57, 9.214], [8.379, 9.39, 5.786], [3.117, -0.086, 16.972], [7.14, 9.61, 6.843], [4.124, 10.233, 6.593], [3.674, 7.267, 7.364], [3.286, 2.874, 16.138], [10.28, 2.947, 6.193], [10.366, 7.754, 10.677], [5.214, 1.582, 11.908], [0.797, 2.168, 14.033], [3.824, 5.936, 12.396], [0.657, 7.275, 12.038], [0.056, 8.493, 7.249], [9.87, 8.713, 5.796], [3.485, 8.968, 12.987], [0.981, 5.598, 14.085], [9.001, 6.859, 10.656], [2.132, 3.084, 14.031], [9.92, 9.289, 10.738], [10.114, 2.709, 15.067], [9.252, 5.818, 6.246], [8.962, 2.128, 6.731], [5.569, 3.118, 11.544], [10.127, 3.707, 16.326], [9.746, 4.379, 5.602], [3.961, 7.389, 8.959], [6.796, 8.162, 7.507], [7.65, 5.815, 6.651], [4.055, 0.388, 8.086], [0.745, 3.134, 7.508], [0.333, 1.901, 12.541], [5.05, 6.401, 22.314], [6.759, 1.69, 17.949], [2.916, 4.712, 15.052], [8.472, 5.308, 18.286], [5.049, 2.517, 23.787], [6.94, 7.945, 19.684], [3.299, 3.813, 23.417], [1.651, 0.286, 18.426], [1.55, 2.517, 23.79], [6.801, 9.064, 23.415], [10.3, 0.034, 22.029], [6.8, 2.563, 21.833], [3.926, 7.392, 17.908], [5.052, 7.769, 23.785], [5.049, 10.209, 23.839], [3.323, 1.994, 18.447], [3.298, 2.562, 21.832], [0.316, 6.597, 15.9], [3.3, 9.063, 23.415], [6.33, 9.634, 18.76], [6.797, 3.813, 23.417], [10.399, 2.789, 19.688], [5.169, 1.615, 20.119], [1.345, 8.833, 18.952], [3.3, 0.035, 22.025], [8.544, 1.476, 20.063], [8.548, 6.399, 22.315], [10.303, 7.814, 21.828], [10.16, 6.602, 17.935], [6.752, 4.267, 18.001], [10.3, 9.061, 23.416], [5.304, 0.821, 16.185], [3.301, 5.286, 22.028], [0.923, 8.552, 15.955], [1.202, 4.277, 16.516], [1.549, 6.399, 22.313], [1.08, 2.27, 17.831], [6.881, 6.729, 18.117], [8.022, 0.356, 16.192], [8.55, 7.768, 23.786], [8.549, 10.21, 23.844], [6.861, 2.948, 19.668], [5.176, 4.283, 19.894], [10.312, 0.073, 17.56], [10.301, 2.561, 21.835], [4.85, 0.471, 18.342], [10.371, 7.666, 19.645], [3.442, 3.289, 19.974], [1.228, 1.147, 20.189], [5.051, 1.15, 22.314], [3.301, 7.812, 21.83], [1.549, 4.959, 23.84], [5.049, 4.959, 23.842], [5.067, 5.57, 18.147], [1.55, 1.149, 22.317], [8.551, 2.518, 23.79], [8.605, 4.038, 19.915], [3.148, 4.465, 18.231], [8.546, 4.959, 23.843], [6.798, 5.285, 22.027], [1.609, 6.703, 20.244], [6.803, 7.814, 21.829], [1.549, 7.767, 23.784], [6.802, 0.037, 22.027], [1.551, 10.208, 23.842], [3.171, 7.952, 19.7], [10.299, 3.813, 23.419], [6.848, 6.494, 15.062], [5.046, 6.948, 20.122], [8.55, 6.561, 20.117], [8.552, 1.15, 22.318], [10.297, 5.285, 22.029], [3.578, 9.881, 19.438], [6.258, 4.603, 14.95], [8.78, 8.962, 19.512], [6.643, 0.795, 11.89], [9.229, 7.727, 15.121], [3.401, 7.335, 13.091], [6.373, 3.686, 9.836], [7.484, 8.385, 13.303], [9.642, 10.136, 13.656], [4.692, 5.071, 16.224], [3.034, 8.375, 16.255], [9.455, 3.388, 17.778], [9.953, 9.902, 15.464], [7.74, 4.62, 10.948], [6.762, 9.341, 11.788], [8.386, 0.151, 18.406], [8.486, 5.962, 13.139], [1.322, 0.796, 14.861], [3.446, 1.068, 14.994], [1.486, 3.831, 20.102], [9.274, 5.088, 16.073], [0.416, -0.048, 12.059]]}, "run_times": ["melt and quench of 2 cells with the learned potential PET-MAD, 64 runs (166 atoms): 2,356 to 4,833 s each on 4 vCPUs (AMD EPYC, Intel Xeon).", "r²SCAN relaxation, 128 runs (166 atoms): 92 to 1,070 s each on 16 vCPUs (AMD EPYC, Intel Xeon).", "HSE06 single point, 4 runs (166 atoms): 469 to 972 s each on 16 vCPUs (AMD EPYC, Intel Xeon)."]}